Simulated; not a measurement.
{"formula": "RhOsO4", "space_group": "Cmmm", "property": "a calculation that gave no result", "of": {"calculation": "magnetocrystalline anisotropy", "settings": {"functional": "r2SCAN", "self-consistent": false}}, "method": {"name": "magnetocrystalline anisotropy, for the crystal as relaxed in r²SCAN", "program": "dft"}, "notes": ["The remaining notes are on the crystal's structure and ground state.", "Without a U, r²SCAN can turn an insulating oxide or halide with moments into a metal.", "r²SCAN can give a metal moments that are too large, or that the real one lacks, and can choose the wrong order."], "structure": {"cell": {"a": 6.294, "b": 6.398, "c": 3.146}, "sites": [["Rh", "2a", 0, 0, 0], ["Os", "2c", 0.5, 0, 0.5], ["O", "4h", 0.2006, 0, 0.5], ["O", "4i", 0, 0.3129, 0]], "relaxed_in": "r²SCAN", "starting_structure": "a calculated one from the Open Quantum Materials Database"}, "ground_state": {"method": "r²SCAN", "program": "dft", "energy_above_hull_meV_per_atom": 0, "magnetic_order": "antiferromagnetic"}, "notes_on_the_results": {"notes": ["The anisotropy is not settled, since the spins' response to spin–orbit coupling could not be solved."]}, "run_times": {"this_calculation": ["r²SCAN single point with force-theorem magnetic anisotropy, stopped by an error (12 atoms, 7×7×7 k-mesh, spin-polarised): 27 s on 16 vCPUs (Intel Xeon)."]}}